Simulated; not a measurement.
{"formula": "C6H6Cl2CuN4", "space_group": "P-1", "property": "orbital make-up of the electronic states", "method": {"name": "r²SCAN+rVV10, with Löwdin's projections of the states", "program": "our DFT code", "known_error": "In our tests on 61 crystals, our DFT code and VASP agreed within 0.05 eV on a centre and 1 point on a share nine times in ten, but another choice of orbitals often changes a share by 10 to 60% of itself, and typically moves a centre by 0.1 eV, or by 0.3 for an early metal's d and 0.7 for a metal's p."}, "notes": ["Our DFT code projects the states on free atoms' orbitals, made orthogonal by Löwdin's method, and our own script averages over energy, so counts and shares are approximate.", "A shell's centre is the mean energy of the middle 80% of its filled states, over all its element's atoms, and its marks are the means around their 10% and 90% points. Its count includes its share of the bonds, so a formally empty shell has one too.", "What a shell has below the lowest energy that is counted, as in the 2s bands of N, O and F, is left out, so its count can be short.", "Energies are from the valence-band top, and states are counted down to −12 eV. A shell may have gaps between its marks, so its centre is a mean and needn't be a level. Weight in a distant band can pull a mark far out, and the centre too.", "The shares of the highest filled and the lowest empty state are means over any states that are degenerate with them. Those within 0.3 eV can differ, since a flatter band nearby can outweigh that state.", "The rest of the states lies in shells that aren't named, such as most elements' outer s, or in no orbital, as between the atoms. Most metals' empty p shells aren't projected on, so their neighbours' counts and shares take in part of that weight.", "The remaining notes are on the crystal's structure and ground state.", "Another structure of this formula may hold other molecules, as an isomer does, and then isn't a form of the same compound.", "Without a U, the gap in r²SCAN+rVV10 of a compound with moments on an open d shell can be several times too narrow.", "r²SCAN+rVV10 can choose the wrong magnetic order, or give one to a crystal that really has none."], "caution": "The crystal's structure or ground state is in some doubt; see the notes after the results.", "structure": {"cell": {"a": 6.693, "b": 7.91, "c": 9.668, "alpha": 67.99, "beta": 71.57, "gamma": 90.39}, "sites": [["Cu", "2i", 0.2052, 0.4217, 0.0588], ["C", "2i", 0.2131, 0.1786, 0.3778], ["C", "2i", 0.2158, 0.1369, 0.5292], ["C", "2i", 0.2377, 0.2803, 0.576], ["C", "2i", 0.2614, 0.4598, 0.4676], ["C", "2i", 0.263, 0.4914, 0.3159], ["C", "2i", 0.2973, 0.6835, 0.195], ["N", "2i", 0.2356, 0.3528, 0.2728], ["N", "2i", 0.307, 0.6716, 0.045], ["N", "2i", 0.3491, 0.8189, 0.928], ["N", "2i", 0.3889, 0.9431, 0.8129], ["H", "2i", 0.1682, 0.7591, 0.231], ["H", "2i", 0.1922, 0.0734, 0.3354], ["H", "2i", 0.1984, -0.0054, 0.61], ["H", "2i", 0.236, 0.253, 0.6951], ["H", "2i", 0.281, 0.5751, 0.4992], ["H", "2i", 0.4478, 0.757, 0.1787], ["Cl", "2i", 0.1652, 0.1363, 0.0686], ["Cl", "2i", 0.2067, 0.5498, 0.8068]], "relaxed_in": "r²SCAN+rVV10", "starting_structure": "a measured one from the Crystallography Open Database"}, "values": {"filled_shells": {"Cu 3d": {"electrons_per_atom": 9.3, "centre_eV": -2.14, "lower_mark_eV": -3.8, "upper_mark_eV": -0.5}, "C 2p": {"electrons_per_atom": 2.8, "centre_eV": -5.37, "lower_mark_eV": -10.0, "upper_mark_eV": -1.6}, "N 2p": {"electrons_per_atom": 3.1, "centre_eV": -5.69, "lower_mark_eV": -9.3, "upper_mark_eV": -1.5}, "H 1s": {"electrons_per_atom": 0.7, "centre_eV": -6.0, "lower_mark_eV": -9.9, "upper_mark_eV": -3.0}, "Cl 3p": {"electrons_per_atom": 5.6, "centre_eV": -1.67, "lower_mark_eV": -3.4, "upper_mark_eV": -0.4}}, "shares_within_0.3_eV_of_the_valence_band_top_percent": {"Cl 3p": 47, "Cu 3d": 33, "N 2p": 12, "C 2p": 3, "H 1s": 1, "the rest": 4}, "shares_within_0.3_eV_of_the_conduction_band_bottom_percent": {"Cu 3d": 50, "Cl 3p": 26, "N 2p": 15, "C 2p": 1, "H 1s": 1, "the rest": 6}, "shares_of_the_highest_filled_state_percent": {"Cl 3p": 45, "Cu 3d": 26, "N 2p": 18, "C 2p": 4, "H 1s": 1, "the rest": 6}, "shares_of_the_lowest_empty_state_percent": {"Cu 3d": 52, "Cl 3p": 27, "N 2p": 14, "C 2p": 1, "H 1s": 1, "the rest": 6}, "other_spins_edge_below_the_valence_band_top_eV": 0.1, "other_spins_edge_above_the_conduction_band_bottom_eV": 1.81, "top_and_bottom_have_opposite_spins": true}, "ground_state": {"method": "r²SCAN+rVV10", "program": "our DFT code", "energy_above_hull_meV_per_atom": 330, "magnetic_order": "ferromagnetic", "kind_of_order_is_decided_in_this_method": false}, "notes_on_the_results": {"notes": ["The remaining notes are on the crystal's structure and ground state.", "Another structure of this formula, in space group P2_1, lies 150 meV per atom below the crystal.", "The magnetic order is undecided, since the lowest states are too close to rank with confidence.", "The gap depends on the order: in r²SCAN+rVV10 and on the same k-points, another state, with opposed spins and no net moment, has a gap that is 0.08 eV wider."]}, "run_times": {"this_property": ["Our DFT code, r²SCAN+rVV10 single point with density of states (38 atoms, 48 k-points, 504-point k-mesh for the density of states, spin-polarised): 2.3 min on 16 vCPUs (AMD EPYC)."]}}